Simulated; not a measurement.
{"formula": "Ag3SnI2F6", "space_group": "C2/m", "property": "electric field gradients and quadrupole couplings", "method": {"name": "r²SCAN", "program": "dft", "known_error": "In our tests on 74 crystals, none a known magnet or with a U, 83 quadrupole couplings lay typically 10% from the measured ones, but small ones can be far off, and in four salts with nearly degenerate d orbitals Fe's Mössbauer splittings were mostly 1.6 to 3 times too large."}, "notes": ["The gradients are for atoms at rest. Vzz is the tensor's principal value of largest size. A coupling is the size of eQVzz/h, for the isotope's tabulated quadrupole moment Q (Stone, IAEA, INDC(NDS)-0833, 2021). A site's number counts its element's sites in the structure's order.", "Spin–orbit coupling is left out, which can move the gradients at and beside Sn and I. In our tests it moved some heavy elements' by next to nothing, and Bi's in Bi₂Se₃ by over half.", "The gradients are those of the magnetic state, whose order, uneven filling of the orbitals or slight distortion can give a site a gradient or an asymmetry that the structure's symmetry forbids. Where it makes a site's atoms differ, the largest is given. An NQR line leaves out the hyperfine field of that order, which would split it.", "The remaining notes are on the crystal's structure and ground state.", "Without a U, r²SCAN can turn an insulating oxide or halide with moments into a metal.", "r²SCAN can give a metal moments that are too large, or that the real one lacks, and can choose the wrong order."], "caution": "Some of these results are doubtful; see the notes after them.", "structure": {"cell": {"a": 13.69, "b": 6.613, "c": 5.216, "beta": 89.09}, "sites": [["Ag", "2a", 0, 0, 0], ["Ag", "4f", 0.25, 0.25, 0.5], ["Sn", "2d", 0, 0.5, 0.5], ["I", "4i", 0.1948, 0, 0.1152], ["F", "4i", 0.3731, 0, 0.6873], ["F", "8j", 0.0549, 0.2844, 0.7197]], "relaxed_in": "r²SCAN", "starting_structure": "a calculated one from the Alexandria database"}, "values": {"sites": {"Ag1": {"Vzz_1e21_V_per_m2": 3.29, "asymmetry": 0.24}, "Ag2": {"Vzz_1e21_V_per_m2": 7.73, "asymmetry": 0.81}, "Sn": {"Vzz_1e21_V_per_m2": 3.4, "asymmetry": 0.12}, "I": {"Vzz_1e21_V_per_m2": -20.0, "asymmetry": 0.92, "Vzz_axis": "at 72° to its shortest bond (to Ag)", "isotope": "127I", "quadrupole_coupling_size_MHz": 333, "highest_NQR_line_MHz": 89.4}, "F1": {"Vzz_1e21_V_per_m2": 9.98, "asymmetry": 0.04}, "F2": {"Vzz_1e21_V_per_m2": 11.6, "asymmetry": 0.3}}}, "ground_state": {"method": "r²SCAN", "program": "dft", "energy_above_hull_meV_per_atom": 22, "magnetic_order": "ferromagnetic", "kind_of_order_is_decided_in_this_method": false}, "notes_on_the_results": {"notes": ["By Löwdin's projections, I's p orbital along the axis of Vzz holds 1.81 electrons, and the two across it 1.69 each on average. These counts move charge from anions to cations, so they compare only between sites with like neighbours, and to about 0.03 electron. In our tests an imbalance of under 0.2 electron followed the gradient poorly.", "At Ag1, Ag2, Sn, F1 and F2, a coarser mesh of k-points may change the gradient by up to a quarter, or by 0.04 × 10²¹ V/m² where it is small.", "Where the asymmetry is near 1, Vzz's sign and axis say little.", "The remaining notes are on the crystal's structure and ground state.", "The magnetic order is undecided, since a rougher run with opposed spins, which are slight within the atomic spheres, ended near or below parallel spins and wasn't followed up.", "The ground state's Fermi level lies about 0.4 eV below a gap of about 2.2 eV, with 1 hole between them for every 12 atoms."]}, "run_times": {"this_property": ["r²SCAN single point with electric field gradients, 2 runs (12 atoms, spin-polarised): 84 s (384 k-points) and 2.1 min (840 k-points) on 16 vCPUs (Intel Xeon).", "r²SCAN single point (12 atoms, 384 k-points, spin-polarised): 2.6 min on 16 vCPUs (Intel Xeon).", "Together these used 99 vCPU-minutes."]}}